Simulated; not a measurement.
{"property": "core-level binding energies and their shifts (XPS)", "surface": "α-cristobalite SiO₂(101) with 4.9 Si–CH₃ per nm²", "species": "RuO4 (ruthenium tetroxide), after a reaction on the surface. It has become CH3O4Ru (with CH3 from the slab, bonded to the surface's Si). Within the slab 1 Si–C bond opened.", "structure_from": "r²SCAN+rVV10 in our DFT code relaxed it, after a search with a learned potential. That search was for the whole adsorbate and met this product on the way, so other products may lie lower, and the barrier to it wasn't calculated. In that functional it lies at -2.29 eV from the clean slab and the free adsorbate.", "series": ["Core levels of the products of the adsorption of RuO4 on α-cristobalite SiO₂(101), changing how the surface is ended"], "slab": "The slab was cut from the bulk crystal, with two sheets of tetrahedra. Its lowest layers are held at the bulk's places, and their cut bonds are capped with H. Its top was annealed with the learned potential PET-MAD-S 1.6, and r²SCAN+rVV10 then chose among several forms. Here its cell has 60 O, 32 Si, 32 H, 8 C and Ru in all, on 1.63 nm², which makes 0.61 of the added species per nm².", "definition": "A binding energy is the energy that takes one electron out of that atom's core shell, with the other electrons relaxed and the nuclei held, as in the main line of an X-ray photoelectron spectrum (XPS). It counts from the clean face's vacuum level, with the substrate's own lines held where they are on the clean face, as spectra are aligned in practice. A measured spectrum counts from the sample's Fermi level, and so lies several eV lower, so it's the distances between the lines here, the substrate's included, that compare with one. A shift is this line less the other, so that a positive one is a higher binding energy. Its initial-state part is the change in the depth of the shell's Kohn–Sham level without a hole, and its final-state part is the rest, which is negative where the hole is better screened. Satellites, multiplets and vibrations are left out.", "method": "Plane-wave PAW DFT in VASP 6.6.1, in r²SCAN, HSE06 and PBEsol, all on that one structure, with a cutoff of 450 eV, real-space projectors, Gaussian smearing of 0.05 eV, the Γ point, and the Coulomb kernel cut off across the vacuum. The PAW files are O, Si_GW, H, C and Ru. Each energy is the difference of two self-consistent total energies, with and without the hole (ΔSCF). The hole is spherical and has no spin, and the rest of the core is frozen. The runs have no spin. The electron leaves the slab. Our own classical correction turns the thin slab, with a hole in every cell, into a thick solid with one hole. It treats the hole as a charge in a layered dielectric (after Komsa and Pasquarello, Phys. Rev. Lett. 110, 095505, 2013), whose permittivity is the slab's own answer to a field in r²SCAN. With a hole the bands' fillings are held, with few or no empty bands, so VASP's warnings of too few bands and of their order are expected. The energy is minimised until a step gains under 3 meV, or for at most 16 steps (twice, if those still gain over 30), in PBEsol from the ground state's orbitals, and then in each other functional from the last one's. That aims at the state which grows out of the ground state, though where the hole pulls an empty level down, electrons can drift into it. Charges are Bader's, from critic2, and count the hole's own. They're only a rough guide to a shift, since a hole makes its atom's basin swell, and the border between two atoms of one element moves easily. So a species' gain of Bader electrons overstates what the hole draws from the slab, most of all where its atom is bonded to the surface. A bond here is a distance within about 0.4 Å of the sum of two covalent radii.", "scale": "The calculation gives only differences, so each functional is made to match one measured line of each element, which no shift depends on: Ru 3d5/2 at 280 eV from the Fermi level in ruthenium (as given by the X-Ray Data Booklet), with HSE06 made to match r²SCAN on RuCp2 gas instead; O 1s at 539.9 eV in H2O gas (as given by Ozaki et al., 2016); Si 2p3/2 at 107.1 eV in SiH4 gas (our estimate from the 107.3 eV that Ozaki et al., 2016 give for Si 2p, which we take for the doublet's centre); C 1s at 290.84 eV in CH4 gas (as given by Wang and Chong, 2025). ", "known_errors": "Our lab check was on OH, water and small molecules on oxides, half of them on TiO₂. r²SCAN missed 14 measured shifts between two lines of one element in one sample by 0.30 eV on average, or 11% of their mean size (HSE06 by 0.31 eV and PBEsol by 0.29 eV), and by 1.1 at most, and had the right sign in 14 of the 14 of 0.2 eV or more. It missed 4 distances between lines of unlike elements by 0.34 eV on average, or 0.16% (HSE06 by 0.26 eV and PBEsol by 0.53 eV), and by 0.5 at most. That met our own marks. It had no case like this one, with such a species on this sort of substrate, so these values' errors may be larger. A transition metal's own line in a compound is less sure: r²SCAN missed 6 measured shifts of Ti, Cr, Fe and Co between gases by 0.45 eV on average, or 18% (HSE06 by 0.30 eV). The scale of Ru is set in a metallic crystal, and carries over to other materials less well. On such scales r²SCAN's binding energies of gases were off from measurements by -0.1 to +0.1 eV for Sn, -1.2 to -0.3 eV for Ti, -1.1 to -0.3 eV for Cr, +0.3 to +0.4 eV for Fe and +0.2 to +0.9 eV for Co (at most 0.3%), and no other element was tested. A distance between such a line and another element's has that error too, and shifts between like compounds should be surer. On the molecules by which we chose the PAW files, r²SCAN's shifts differed on average from those of all-electron PySCF, whose whole core relaxes, by 0.34 eV for Ru (5%; 3 molecules; 0.07 eV in the final-state part alone), 0.03 eV for O (2%; 8 molecules; 0.05 eV in the final-state part alone), 0.18 eV for Si (7%; 6 molecules; 0.11 eV in the final-state part alone) and 0.05 eV for C (1%; 10 molecules; 0.03 eV in the final-state part alone). In tests on a few insulators and semiconductors, a line moved by 0.03 eV on average and 0.16 at most with the holes twice as far apart, at the same coverage (21 holes, in PBEsol); by 0.03 eV on average and 0.10 at most with a thicker slab (9 holes, in PBEsol); by 0.01 eV on average and 0.08 at most with a finer k-mesh (15 holes, in PBEsol); by 0.03 eV on average and 0.13 at most with a cutoff of 600 eV and exact projectors (9 holes, in r²SCAN). Between our thin slabs of one compound, the distance of the substrate's own lines from each other varies by up to about 0.4 eV (0.7 in SrTiO₃). No shift of a surface species from a free molecule was checked against measurements, and such a one also has the error of the face's vacuum level. The lines are for this coverage, and include the field of the species in the other cells. In three PBEsol tests outside metals, a quarter of the coverage moved a line by 0.14 to 0.37 eV, or 14 to 27% of the species' change to the vacuum level. A line also depends on its structure: bonds 0.02 Å shorter moved one molecule's Hf 4f by 0.22 eV.", "substrate": {"about": "Its own lines are of a hole on one atom near the clean slab's middle, which is only 4 Å under its outermost atoms, moved by their initial-state shifts to the mean of that element's atoms there.", "binding_energy_eV": {"Si 2p3/2": {"r²SCAN": 107.46, "HSE06": 107.46, "PBEsol": 107.22}, "O 1s": {"r²SCAN": 536.82, "HSE06": 536.75, "PBEsol": 536.8}}, "electronic_permittivity_in_the_slab's_middle_in_r²SCAN": 2.3, "change_of_the_vacuum_level_from_the_clean_face's_in_r²SCAN_eV": -0.24}, "lines": [{"line": "Ru 3d5/2", "atom": "Ru1", "which_is": "Ru in O4Ru, bonded to 4 O", "atoms_like_it_with_itself": 1, "bond_lengths_ang": {"O": [1.68, 1.68, 1.87, 1.9]}, "height_over_the_clean_face's_outermost_heavy_atom_ang": 0.6, "rerun": "So r²SCAN and HSE06 were run again from r²SCAN's own ground state, which stops sooner, with less of that transfer, and those are the values here. Where a transfer is real, the first value may be the better one. PBEsol's correction for the images takes the new dipole too. At first r²SCAN gave 290.92 eV.", "doubt": "Its energy was slow to settle, probably as electrons drifted into a level that the hole pulls down. So every functional's value may include some or all of that transfer, and a measured line may be split, or lie higher. The functionals differ by over 1 eV, which is far more than usual.", "binding_energy_eV": {"r²SCAN": 291.16, "HSE06": 291.8, "PBEsol": 290.4}, "shifts": [{"from": "free RuO4's Ru bonded to 4 O", "eV": {"r²SCAN": -4.49, "HSE06": -4.42, "PBEsol": -4.44}, "initial-state_part_in_r²SCAN_eV": -3.04, "final-state_part_in_r²SCAN_eV": -1.45}], "in_r²SCAN": {"bader_charge_without_and_with_the_hole_e": [1.91, 1.51], "species'_gain_of_bader_electrons_with_the_hole": 0.43, "correction_for_the_hole's_images_already_included_eV": 2.12}}, {"line": "O 1s", "atom": "O2", "which_is": "O in O4Ru, bonded to Ru, and to Si of the surface", "atoms_like_it_with_itself": 1, "bond_lengths_ang": {"Ru": [1.9], "surface Si": [1.64]}, "height_over_the_clean_face's_outermost_heavy_atom_ang": -0.7, "binding_energy_eV": {"r²SCAN": 536.52, "HSE06": 536.53, "PBEsol": 536.59}, "shifts": [{"from": "the substrate's own line", "eV": {"r²SCAN": -0.3, "HSE06": -0.22, "PBEsol": -0.21}, "initial-state_part_in_r²SCAN_eV": 0.71, "final-state_part_in_r²SCAN_eV": -1.01}, {"from": "free RuO4's O bonded to Ru", "eV": {"r²SCAN": -2.79, "HSE06": -2.85, "PBEsol": -2.83}, "initial-state_part_in_r²SCAN_eV": -2.26, "final-state_part_in_r²SCAN_eV": -0.53}], "in_r²SCAN": {"bader_charge_without_and_with_the_hole_e": [-1.21, -0.76], "species'_gain_of_bader_electrons_with_the_hole": 0.27, "correction_for_the_hole's_images_already_included_eV": 2.07}}, {"line": "O 1s", "atom": "O3", "which_is": "O in O4Ru, bonded to Ru, and to C of the surface", "atoms_like_it_with_itself": 1, "bond_lengths_ang": {"Ru": [1.87], "surface C": [1.42]}, "height_over_the_clean_face's_outermost_heavy_atom_ang": 1.8, "doubt": "Its energy was slow to settle, probably as electrons drifted into a level that the hole pulls down. So every functional's value may include some or all of that transfer, and a measured line may be split, or lie higher. ", "binding_energy_eV": {"r²SCAN": 537.63, "HSE06": 537.66, "PBEsol": 537.75}, "shifts": [{"from": "the substrate's own line", "eV": {"r²SCAN": 0.81, "HSE06": 0.91, "PBEsol": 0.95}, "initial-state_part_in_r²SCAN_eV": 1.86, "final-state_part_in_r²SCAN_eV": -1.05}, {"from": "free RuO4's O bonded to Ru", "eV": {"r²SCAN": -1.68, "HSE06": -1.72, "PBEsol": -1.67}, "initial-state_part_in_r²SCAN_eV": -1.1, "final-state_part_in_r²SCAN_eV": -0.58}], "in_r²SCAN": {"bader_charge_without_and_with_the_hole_e": [-0.87, -0.58], "species'_gain_of_bader_electrons_with_the_hole": 0.34, "correction_for_the_hole's_images_already_included_eV": 2.2}}, {"line": "O 1s", "atom": "O4", "which_is": "O in O4Ru, bonded to Ru", "atoms_like_it_with_itself": 2, "bond_lengths_ang": {"Ru": [1.68]}, "height_over_the_clean_face's_outermost_heavy_atom_ang": 0.7, "rerun": "So r²SCAN and HSE06 were run again from r²SCAN's own ground state, which stops sooner, with less of that transfer, and those are the values here. Where a transfer is real, the first value may be the better one. PBEsol's correction for the images takes the new dipole too. At first r²SCAN gave 536.78 eV.", "doubt": "Its energy was slow to settle, probably as electrons drifted into a level that the hole pulls down. So every functional's value may include some or all of that transfer, and a measured line may be split, or lie higher. ", "binding_energy_eV": {"r²SCAN": 536.93, "HSE06": 537.05, "PBEsol": 536.93}, "shifts": [{"from": "the substrate's own line", "eV": {"r²SCAN": 0.1, "HSE06": 0.3, "PBEsol": 0.14}, "initial-state_part_in_r²SCAN_eV": 1.94, "final-state_part_in_r²SCAN_eV": -1.84}, {"from": "free RuO4's O bonded to Ru", "eV": {"r²SCAN": -2.39, "HSE06": -2.33, "PBEsol": -2.48}, "initial-state_part_in_r²SCAN_eV": -1.02, "final-state_part_in_r²SCAN_eV": -1.37}], "in_r²SCAN": {"bader_charge_without_and_with_the_hole_e": [-0.63, -0.43], "species'_gain_of_bader_electrons_with_the_hole": 0.3, "correction_for_the_hole's_images_already_included_eV": 2.14}}, {"line": "Si 2p3/2", "atom": "Si5", "which_is": "surface Si bonded to 3 O, and to O of the species", "atoms_like_it_with_itself": 1, "bond_lengths_ang": {"O": [1.6, 1.61, 1.62], "species O": [1.64]}, "height_over_the_clean_face's_outermost_heavy_atom_ang": -2.3, "binding_energy_eV": {"r²SCAN": 107.46, "HSE06": 107.49, "PBEsol": 107.23}, "shifts": [{"from": "the substrate's own line", "eV": {"r²SCAN": 0.0, "HSE06": 0.02, "PBEsol": 0.01}, "initial-state_part_in_r²SCAN_eV": 0.13, "final-state_part_in_r²SCAN_eV": -0.13}], "in_r²SCAN": {"bader_charge_without_and_with_the_hole_e": [3.22, 3.48], "correction_for_the_hole's_images_already_included_eV": 1.97}}, {"line": "C 1s", "atom": "C6", "which_is": "surface C bonded to 3 H, and to O of the species", "atoms_like_it_with_itself": 1, "bond_lengths_ang": {"H": [1.09, 1.1, 1.1], "species O": [1.42]}, "height_over_the_clean_face's_outermost_heavy_atom_ang": 3.1, "binding_energy_eV": {"r²SCAN": 291.94, "HSE06": 291.97, "PBEsol": 291.85}, "in_r²SCAN": {"bader_charge_without_and_with_the_hole_e": [0.47, -0.59], "correction_for_the_hole's_images_already_included_eV": 2.35}}], "agreement_of_the_functionals": {"shifts_whose_sign_they_agree_on": 7, "shifts_whose_sign_they_disagree_on": 0, "other_shifts_within_0.1_eV_of_zero_in_one_or_more": 1, "their_mean_span": "0.10 eV, or 6% of the shifts' mean size"}, "clean_face's_top_atoms'_binding_energies_in_r²SCAN_eV": ["C bonded to 3 H and Si, 0.0 Å deep: 289.29", "Si bonded to 3 O and C, 1.7 Å deep: 107.06", "O bonded to 2 Si, 1.7 Å deep: 536.93", "Si bonded to 4 O, 2.8 Å deep: 107.51", "C bonded to 3 H and Si, 0.5 Å deep: 289.20", "Si bonded to 3 O and C, 2.2 Å deep: 107.03", "O bonded to 2 Si, 2.4 Å deep: 536.92", "O bonded to 2 Si, 2.8 Å deep: 536.84"], "structure": {"about": "In Å, with z along the outward normal. The atoms with lines are numbered, and the rest of the species and the slab's nearest atoms follow.", "cell_ang": [[12.857, 0.0, 0.0], [-2.052, 12.692, 0.0], [0.0, 0.0, 23.0]], "atoms": ["Ru1 0.00 0.00 0.00", "O2 1.27 0.52 -1.31", "O3 1.34 0.56 1.17", "O4 -1.25 1.11 0.13", "Si5 1.16 -0.01 -2.86", "C6 0.99 0.45 2.54", "O -0.12 -1.67 0.17", "H 1.85 0.81 3.11", "H 0.78 -0.59 2.81", "H 0.12 1.08 2.77", "O 1.76 1.13 -3.82", "O 2.06 -1.34 -2.99", "O -0.37 -0.36 -3.23", "H -3.02 2.96 -0.40", "H 3.80 0.61 -0.47", "H -0.68 -4.37 0.12", "H 0.32 3.39 -0.62", "Si 1.90 -2.90 -3.38", "Si 2.51 2.57 -3.83", "Si -1.84 0.31 -3.34", "O -1.69 1.86 -2.93", "H -1.79 4.20 -0.70", "C -2.73 3.78 -1.06", "O -2.80 -0.45 -2.30", "H -3.30 -2.53 -0.27", "O 0.93 -3.63 -2.31", "H 2.04 3.64 -0.35", "O 3.72 2.60 -2.76", "H 4.00 -1.79 -0.98"]}, "run_times": ["the ground state of a slab in VASP, in PBEsol and then r²SCAN and then HSE06, with its answer to a field (133 atoms): 999 s on 16 vCPUs (AMD EPYC).", "a core hole of a slab in VASP, in PBEsol and then r²SCAN and then HSE06, 6 runs (133 atoms): 727 to 1,907 s each on 16 vCPUs (AMD EPYC).", "a core hole of a slab in VASP, in r²SCAN and then HSE06, 2 runs (133 atoms): 1,096 to 1,284 s each on 16 vCPUs (AMD EPYC)."]}